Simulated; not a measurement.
{"formula": "Ag3TeS3I", "space_group": "R3m", "property": "spin–orbit splittings at the band edges", "method": {"name": "r²SCAN with spin–orbit coupling", "program": "dft", "known_error": "In our tests on 11 semiconductors with no atom heavier than tellurium, r²SCAN's split-off energies were typically 5% under the measured ones (in Carrier and Wei, arXiv:cond-mat/0403409), while its gaps are usually too narrow, and its spin splittings have had only one test against measurement (Sakano et al., arXiv:1205.3005)."}, "notes": ["The bands, and so the gap, were made self-consistent with spin–orbit coupling, with no atom moved.", "Coordinates of k are in the reciprocal axes of the conventional cell.", "The remaining notes are on the crystal's structure and ground state.", "r²SCAN+rVV10 puts Cu's and Ag's filled d levels too high, so such a compound's gap is typically 0.6 to 1.1 eV too narrow, and can close."], "values": {"r²SCAN_gap_without_the_coupling_eV": 1.31, "r²SCAN_gap_with_the_coupling_eV": 1.24, "valence_top_at": "near k = (0.01, 0.56, 0.6)", "conduction_bottom_at": "Γ", "valence_spin_splitting_meV": 26, "conduction_spin_splitting_meV": 0, "conduction_spin_splitting_coefficient_α_eV_Å": 0.17}, "structure": {"cell": {"a": 7.988, "c": 11.318}, "sites": [["Ag", "9b", 0.1247, 0.8753, 0], ["Te", "3a", 0, 0, 0.6659], ["S", "9b", 0.149, 0.851, 0.7735], ["I", "3a", 0, 0, 0.3265]], "relaxed_in": "r²SCAN+rVV10", "starting_structure": "a calculated one, made by putting other elements into a structure from the Materials Project or the Crystallography Open Database and relaxing it with the learned potential PET-OMat"}, "ground_state": {"method": "r²SCAN+rVV10", "program": "dft", "energy_above_hull_meV_per_atom": 21, "magnetic_order": "none"}, "notes_on_the_results": {"notes": ["Without the coupling, neither edge is a threefold level that lies clear of the other bands, so no split-off energy is given.", "Spins at the valence edge: the band's two branches lie 26 meV apart. The edge is a valley away from the k-points at which time reversal makes them meet, so it has no linear coefficient.", "Spins at the conduction edge: the band's two branches lie within 1 meV of each other. Near Γ they part by 2αk, with a linear coefficient α of 0.17 eV Å across [0 0 1] and next to nothing along it. The spins circle round the point at right angles to k, in Rashba's pattern. Their component along any one axis makes up at most 50% of their squared length, with each direction of k weighted by its splitting squared. Rashba's pattern makes up 100% of the spins' squared length, with the same weights."]}, "run_times": {"this_property": ["r²SCAN single point, 2 runs (8 atoms): 7 s (50 k-points) and 22 s (200 k-points) on 4 vCPUs (Intel Xeon).", "r²SCAN single point with band energies, 3 runs (8 atoms, 50 k-points): from 10 s (bands at 14 k-points) to 27 s (bands at 61 k-points) on 4 vCPUs (Intel Xeon), summing to 48 s.", "r²SCAN+SOC single point with band energies (8 atoms, 50 k-points, with a search for the band edges over many further k-points): 18 s on 16 vCPUs (Intel Xeon).", "Together these used 9.9 vCPU-minutes."]}}